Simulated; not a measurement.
{"formula": "K4LiPu3O12", "space_group": "P1", "property": "magnetic ordering temperature, exchange couplings and magnons", "method": {"name": "r²SCAN+U (U = 1 eV on Pu) fit to collinear orders' energies, with a classical Monte Carlo", "program": "The DFT code and UppASD 6.0.2", "known_error": "Our tests had too few crystals with such spins to give its error."}, "notes": ["The couplings are from the energies of collinear orders, with the relaxed crystal held. 24 runs were made, in cells of up to 80 atoms. The k-meshes have 8 to 18 points.", "The Curie–Weiss temperature is much rougher than an ordering temperature, and can have the wrong sign where couplings compete.", "With a U the couplings and magnons may still be too strong. Classical spins order too low, which can hide that in the temperature.", "An element's sites are numbered as they come in the structure.", "The remaining notes are on the crystal's structure and ground state.", "r²SCAN+U can choose the wrong magnetic order, or give one to a crystal that really has none.", "With a U, an order of the f orbitals can distort a crystal far more than it really does."], "caution": "The crystal's structure or ground state is in some doubt; see the notes after the results.", "structure": {"cell": {"a": 7.342, "b": 7.348, "c": 7.349, "alpha": 109.52, "beta": 108.98, "gamma": 109.44}, "sites": [["K", "1a", 0, 0, 0], ["K", "1a", 0.0011, 0.509, 0.4902], ["K", "1a", 0.51, 0.9984, 0.4902], ["K", "1a", 0.5318, 0.5301, 0.019], ["Li", "1a", 0.0843, 0.0833, 0.5794], ["Pu", "1a", 0.0059, 0.4979, 0.9898], ["Pu", "1a", 0.4989, 0.0046, 0.9897], ["Pu", "1a", 0.4991, 0.498, 0.4966], ["O", "1a", 0.0208, 0.7316, 0.203], ["O", "1a", 0.252, 0.4997, 0.245], ["O", "1a", 0.2584, 0.7375, 0.9658], ["O", "1a", 0.2798, 0.0088, 0.7692], ["O", "1a", 0.2825, 0.3014, 0.5219], ["O", "1a", 0.4739, 0.2196, 0.233], ["O", "1a", 0.5238, 0.7836, 0.7508], ["O", "1a", 0.7139, 0.6937, 0.4754], ["O", "1a", 0.7153, 0.0026, 0.2075], ["O", "1a", 0.7445, 0.2663, 0.0133], ["O", "1a", 0.7518, 0.4947, 0.7401], ["O", "1a", 0.9931, 0.2614, 0.7743]], "relaxed_in": "r²SCAN+U (U = 1 eV on Pu)", "starting_structure": "a calculated one from the Alexandria database"}, "values": {"curie_temperature_K": null}, "ground_state": {"method": "r²SCAN+U", "program": "dft", "energy_above_hull_meV_per_atom": 8, "magnetic_order": "ferromagnetic"}, "notes_on_the_results": {"notes": ["Because of the f moments of Pu, none of the figures below is given as a value.", "They are fitted to E = −Σ J e·e over pairs of unit vectors, so a positive J favours parallel spins. There are 16 couplings, out to 6.1 Å, which take in those of longer bonds. Of the couplings, 8 are too small to tell from none, and taken as none. The fit misses the energies by 0.29 meV per spin, where those energies span 9.8 meV per spin. With only 7 of the couplings it misses by 0.39, so the others may be standing in for something else, and the results are rough. The spins are Pu3 2.0, Pu2 1.0 and Pu1 2.0 μB, by the orders' net moments. Spin–orbit coupling is left out, and the functional describes the f moments of Pu badly, so what follows may be far from the truth.", "The chief couplings in meV, each with the first atom's number of such neighbours: Pu3–Pu2 +1.80 (1 at 4.24 Å), +1.76 (1 at 4.24 Å); Pu2–Pu1 +1.79 (1 at 4.24 Å), +1.22 (1 at 4.24 Å), +0.41 (1 at 5.91 Å); Pu3–Pu1 +4.39 (1 at 4.27 Å), +4.05 (1 at 4.27 Å), +0.63 (1 at 6.02 Å).", "All of one atom's couplings add up to: Pu3 +12.6, Pu2 +7.00, Pu1 +12.5 meV.", "In the model this order is stable against every small turn, so no spiral, canting or other order lies lower.", "In a classical Monte Carlo (UppASD) it orders at 26 K, against 44 K in mean field. The Curie–Weiss temperature is +43 K for these classical spins.", "Magnons, by UppASD's linear spin-wave theory without anisotropy: their band is 24 meV wide, and the stiffness D of ħω = Dq² is 37 meV Å², the geometric mean of three principal values that run from 24 to 64. That is an exchange stiffness A of 0.24 pJ/m.", "With the same couplings, quantum spins that all had one S would have mean-field and Curie–Weiss temperatures (S + 1)/S times as large as these classical ones. But the model's moments differ in size, and if the real spins do too, no such factor holds.", "The remaining notes are on the crystal's structure and ground state.", "The crystal's relaxation began in space group Im-3m with 20 atoms in the primitive cell, and didn't keep that symmetry.", "The ground state's moments on plutonium are the spins alone, without the orbital moments that spin–orbit coupling brings. The real moments on plutonium, and their order, may be quite different, or they may vanish."]}, "run_times": {"this_property": ["r²SCAN+U single point, 24 runs (spin-polarised): from 1.7 min (40 atoms, 18 k-points) to 1.7 h (80 atoms, 12 k-points) on 16 vCPUs (Intel Xeon), summing to 9.0 h.", "UppASD, classical Heisenberg Monte Carlo temperature scan with the model's ground state and spin waves (6 spins and 16 couplings per cell, supercells of some thousands of spins): 23 s on 16 vCPUs (AMD EPYC).", "Together these used 144 vCPU-hours."]}}